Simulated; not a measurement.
{"series": "Si on Sn in SnO₂", "what_changes": "the dopant's concentration, and with it the shape of its ordered array", "about": "These values are gathered from the members' own records, and the series may have further members that aren't given here. A pair of members is compared in the methods that have both. The methods disagree on it if two put it in opposite orders, each by more than any stated margin, and it's otherwise too close to tell if one is within that margin. Signs are counted likewise. A percentage is null where the mean size is within the margin. Agreement between methods doesn't show that they're right.", "quantities": [{"quantity": "free electrons for each dopant, with holes negative", "methods_and_checks": ["Plane-wave PAW calculations in VASP 6.6.1 (our patched build) of ordered supercells with the undoped lattice, on r²SCAN's structures (with rVV10 in a layered host), with no spin–orbit coupling. Our own script unfolds their bands onto the host's."], "members": [{"member": "2.08% of the Sn sites (5.7×10²⁰ cm⁻³)", "r²SCAN": 0.0, "TASK": 0.0, "LAK": 0.0}, {"member": "3.12% of the Sn sites (8.6×10²⁰ cm⁻³)", "HSE06": 0.0, "r²SCAN": 0.0, "TASK": 0.0, "LAK": 0.0}, {"member": "4.17% of the Sn sites (1.1×10²¹ cm⁻³)", "HSE06": 0.0, "r²SCAN": 0.0, "TASK": 0.0, "LAK": 0.0}, {"member": "6.25% of the Sn sites (1.7×10²¹ cm⁻³)", "HSE06": 0.0, "r²SCAN": 0.0, "TASK": 0.0, "LAK": 0.0}], "agreement": {"margin": 0.15, "all methods": {"on_each_member's_sign": {"agree": 0, "disagree": 0, "too_close_to_tell": 4}, "on_each_pair's_order": {"agree": 0, "disagree": 0, "too_close_to_tell": 6}}, "TASK against r²SCAN": {"on_each_member's_sign": {"agree": 0, "disagree": 0, "too_close_to_tell": 4}, "on_each_pair's_order": {"agree": 0, "disagree": 0, "too_close_to_tell": 6}, "mean_difference": 0.0, "mean_absolute_difference_as_percent_of_the_mean_size": null, "mean_absolute_difference_in_changes_between_members_as_percent_of_their_mean_size": null}, "LAK against r²SCAN": {"on_each_member's_sign": {"agree": 0, "disagree": 0, "too_close_to_tell": 4}, "on_each_pair's_order": {"agree": 0, "disagree": 0, "too_close_to_tell": 6}, "mean_difference": 0.0, "mean_absolute_difference_as_percent_of_the_mean_size": null, "mean_absolute_difference_in_changes_between_members_as_percent_of_their_mean_size": null}, "HSE06 against r²SCAN": {"on_each_member's_sign": {"agree": 0, "disagree": 0, "too_close_to_tell": 3}, "on_each_pair's_order": {"agree": 0, "disagree": 0, "too_close_to_tell": 3}, "mean_difference": 0.0, "mean_absolute_difference_as_percent_of_the_mean_size": null, "mean_absolute_difference_in_changes_between_members_as_percent_of_their_mean_size": null}}}, {"quantity": "the gap between the cell's own filled and empty bands, at the undoped lattice, in eV", "methods_and_checks": ["Plane-wave PAW calculations in VASP 6.6.1 (our patched build) of ordered supercells with the undoped lattice, on r²SCAN's structures (with rVV10 in a layered host), with no spin–orbit coupling. Our own script unfolds their bands onto the host's. It's over the k-points that were run, and counts the dopant's own bands. It's negative where they overlap, and isn't given where the carriers are clearly free or a band is partly filled."], "members": [{"member": "2.08% of the Sn sites (5.7×10²⁰ cm⁻³)", "r²SCAN": 1.669, "TASK": 2.523, "LAK": 2.055}, {"member": "3.12% of the Sn sites (8.6×10²⁰ cm⁻³)", "HSE06": 2.662, "r²SCAN": 1.629, "TASK": 2.483, "LAK": 2.018}, {"member": "4.17% of the Sn sites (1.1×10²¹ cm⁻³)", "HSE06": 2.625, "r²SCAN": 1.591, "TASK": 2.441, "LAK": 1.977}, {"member": "6.25% of the Sn sites (1.7×10²¹ cm⁻³)", "HSE06": 2.563, "r²SCAN": 1.532, "TASK": 2.383, "LAK": 1.905}], "agreement": {"margin": 0.01, "all methods": {"on_each_member's_sign": {"agree": 4, "disagree": 0}, "on_each_pair's_order": {"agree": 6, "disagree": 0}}, "TASK against r²SCAN": {"on_each_member's_sign": {"agree": 4, "disagree": 0}, "on_each_pair's_order": {"agree": 6, "disagree": 0}, "mean_difference": 0.852, "mean_absolute_difference_as_percent_of_the_mean_size": 53.1, "mean_absolute_difference_in_changes_between_members_as_percent_of_their_mean_size": 3.3}, "LAK against r²SCAN": {"on_each_member's_sign": {"agree": 4, "disagree": 0}, "on_each_pair's_order": {"agree": 6, "disagree": 0}, "mean_difference": 0.384, "mean_absolute_difference_as_percent_of_the_mean_size": 23.9, "mean_absolute_difference_in_changes_between_members_as_percent_of_their_mean_size": 10.7}, "HSE06 against r²SCAN": {"on_each_member's_sign": {"agree": 3, "disagree": 0}, "on_each_pair's_order": {"agree": 3, "disagree": 0}, "mean_difference": 1.03, "mean_absolute_difference_as_percent_of_the_mean_size": 65.2, "mean_absolute_difference_in_changes_between_members_as_percent_of_their_mean_size": 3.1}}}, {"quantity": "the change in the gap between the host's band edges, at the undoped lattice, in eV", "methods_and_checks": ["Plane-wave PAW calculations in VASP 6.6.1 (our patched build) of ordered supercells with the undoped lattice, on r²SCAN's structures (with rVV10 in a layered host), with no spin–orbit coupling. Our own script unfolds their bands onto the host's. None of these functionals has the carriers' dynamical screening, which narrows a real doped crystal's gap, and only the hybrid has part of their exchange. The gap's narrowing by carriers missed our check: for Si in β-Ga₂O₃ and Zn in GaAs, HSE06 gave only about 12% of that inferred from measurements, and the meta-GGAs about 5%. For 11 isovalent dopants in tetrahedral hosts and In₂O₃, HSE06's change of gap, with the lattice free, always had the measured sign, and a median error of 0.02 eV, or 18% (15 to 34% in the meta-GGAs). It missed our check on the differences between one host's dopants. The array's shape matters. For 147 dopants in two shapes of cell, scaled to one concentration, r²SCAN's change of gap differed by a median of 0.012 eV (28% of it), and for one in ten by over 0.04 eV, or more than its own size. The edges are the host's own, at Γ and at Γ, and each is the mean of any states that the dopant splits, at one k-point of the cell. Its own states, a split-off one or another valley may lie further into the gap."], "members": [{"member": "2.08% of the Sn sites (5.7×10²⁰ cm⁻³)", "r²SCAN": -0.119, "TASK": -0.131, "LAK": -0.13}, {"member": "3.12% of the Sn sites (8.6×10²⁰ cm⁻³)", "HSE06": -0.165, "r²SCAN": -0.157, "TASK": -0.17, "LAK": -0.174}, {"member": "4.17% of the Sn sites (1.1×10²¹ cm⁻³)", "HSE06": -0.203, "r²SCAN": -0.197, "TASK": -0.212, "LAK": -0.219}, {"member": "6.25% of the Sn sites (1.7×10²¹ cm⁻³)", "HSE06": -0.263, "r²SCAN": -0.256, "TASK": -0.275, "LAK": -0.285}], "agreement": {"margin": 0.01, "all methods": {"on_each_member's_sign": {"agree": 4, "disagree": 0}, "on_each_pair's_order": {"agree": 6, "disagree": 0}}, "TASK against r²SCAN": {"on_each_member's_sign": {"agree": 4, "disagree": 0}, "on_each_pair's_order": {"agree": 6, "disagree": 0}, "mean_difference": -0.0148, "mean_absolute_difference_as_percent_of_the_mean_size": 8.1, "mean_absolute_difference_in_changes_between_members_as_percent_of_their_mean_size": 5.1}, "LAK against r²SCAN": {"on_each_member's_sign": {"agree": 4, "disagree": 0}, "on_each_pair's_order": {"agree": 6, "disagree": 0}, "mean_difference": -0.0197, "mean_absolute_difference_as_percent_of_the_mean_size": 10.8, "mean_absolute_difference_in_changes_between_members_as_percent_of_their_mean_size": 13.1}, "HSE06 against r²SCAN": {"on_each_member's_sign": {"agree": 3, "disagree": 0}, "on_each_pair's_order": {"agree": 3, "disagree": 0}, "mean_difference": -0.007, "mean_absolute_difference_as_percent_of_the_mean_size": 3.4, "mean_absolute_difference_in_changes_between_members_as_percent_of_their_mean_size": 2.0}}}, {"quantity": "the change in the gap once the lattice is free, in eV", "methods_and_checks": ["Plane-wave PAW calculations in VASP 6.6.1 (our patched build) of ordered supercells with the undoped lattice, on r²SCAN's structures (with rVV10 in a layered host), with no spin–orbit coupling. Our own script unfolds their bands onto the host's. None of these functionals has the carriers' dynamical screening, which narrows a real doped crystal's gap, and only the hybrid has part of their exchange. The gap's narrowing by carriers missed our check: for Si in β-Ga₂O₃ and Zn in GaAs, HSE06 gave only about 12% of that inferred from measurements, and the meta-GGAs about 5%. For 11 isovalent dopants in tetrahedral hosts and In₂O₃, HSE06's change of gap, with the lattice free, always had the measured sign, and a median error of 0.02 eV, or 18% (15 to 34% in the meta-GGAs). It missed our check on the differences between one host's dopants. The array's shape matters. For 147 dopants in two shapes of cell, scaled to one concentration, r²SCAN's change of gap differed by a median of 0.012 eV (28% of it), and for one in ten by over 0.04 eV, or more than its own size. The edges are the host's own, at Γ and at Γ, and each is the mean of any states that the dopant splits, at one k-point of the cell. Its own states, a split-off one or another valley may lie further into the gap. To that is added the undoped host's change of gap, in r²SCAN, under the strain that would free the doped cell."], "members": [{"member": "2.08% of the Sn sites (5.7×10²⁰ cm⁻³)", "r²SCAN": -0.023, "TASK": -0.035, "LAK": -0.035}, {"member": "3.12% of the Sn sites (8.6×10²⁰ cm⁻³)", "HSE06": -0.022, "r²SCAN": -0.015, "TASK": -0.027, "LAK": -0.032}, {"member": "4.17% of the Sn sites (1.1×10²¹ cm⁻³)", "HSE06": -0.015, "r²SCAN": -0.008, "TASK": -0.024, "LAK": -0.031}, {"member": "6.25% of the Sn sites (1.7×10²¹ cm⁻³)", "HSE06": 0.017, "r²SCAN": 0.024, "TASK": 0.005, "LAK": -0.005}], "agreement": {"margin": 0.01, "all methods": {"on_each_member's_sign": {"agree": 2, "disagree": 0, "too_close_to_tell": 2}, "on_each_pair's_order": {"agree": 3, "disagree": 0, "too_close_to_tell": 3}}, "TASK against r²SCAN": {"on_each_member's_sign": {"agree": 2, "disagree": 0, "too_close_to_tell": 2}, "on_each_pair's_order": {"agree": 4, "disagree": 0, "too_close_to_tell": 2}, "mean_difference": -0.0148, "mean_absolute_difference_as_percent_of_the_mean_size": 84.3, "mean_absolute_difference_in_changes_between_members_as_percent_of_their_mean_size": 16.9}, "LAK against r²SCAN": {"on_each_member's_sign": {"agree": 2, "disagree": 0, "too_close_to_tell": 2}, "on_each_pair's_order": {"agree": 3, "disagree": 0, "too_close_to_tell": 3}, "mean_difference": -0.0203, "mean_absolute_difference_as_percent_of_the_mean_size": 115.7, "mean_absolute_difference_in_changes_between_members_as_percent_of_their_mean_size": 38.5}, "HSE06 against r²SCAN": {"on_each_member's_sign": {"agree": 2, "disagree": 0, "too_close_to_tell": 1}, "on_each_pair's_order": {"agree": 2, "disagree": 0, "too_close_to_tell": 1}, "mean_difference": -0.007, "mean_absolute_difference_as_percent_of_the_mean_size": 44.7, "mean_absolute_difference_in_changes_between_members_as_percent_of_their_mean_size": 0.0}}}, {"quantity": "the lattice's mean linear strain over the dopants' density, in Å³", "methods_and_checks": ["r²SCAN in VASP 6.6.1 (our patched build): the stress of an ordered supercell, relaxed at the undoped lattice, over the host's stiffness. Against measured lattices, for 17 dopants in Si, Ge, diamond, GaAs, GaSb and two oxides, the median error in the strain over the dopants' density was 0.25 Å³, or 9%, with every sign right, which passed our check. In those oxides, Nb's in SrTiO₃ was 1% too large, and Sn's in In₂O₃ 37% too small. It has no layered host."], "members": [{"member": "2.08% of the Sn sites (5.7×10²⁰ cm⁻³)", "r²SCAN": -4.63}, {"member": "3.12% of the Sn sites (8.6×10²⁰ cm⁻³)", "r²SCAN": -4.61}, {"member": "4.17% of the Sn sites (1.1×10²¹ cm⁻³)", "r²SCAN": -4.56}, {"member": "6.25% of the Sn sites (1.7×10²¹ cm⁻³)", "r²SCAN": -4.53}]}]}